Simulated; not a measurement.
{"subject": "4H-SiC with Mg on 2.78% of the C sites (1.3×10²¹ cm⁻³)", "series": ["Dopants on 2.78% of the C sites of 4H-SiC (1.3×10²¹ cm⁻³)", "Mg on C in 4H-SiC"], "host": {"name": "4H-SiC", "space_group": "P6_3mc", "conventional_vectors_ang": {"a": [1.539, -2.665, 0.0], "b": [-3.078, 0.0, 0.0], "c": [0.0, 0.0, -10.077]}, "about": "Its lattice was relaxed beforehand in our DFT code, with r²SCAN.", "conduction_edge_at": "M", "valence_edge_at": "Γ"}, "cell": {"about": "One neutral dopant in a periodic cell with the undoped lattice, so the dopants form an ordered array, all of them substitutional, with no pairs, clusters or compensating defects. It doesn't show whether so much can be dissolved, or how much of it would be active in a real sample. In particular, one neutral dopant can't form a negative DX centre by taking another's electron.", "formula": "Si36C35Mg", "nearest_dopants_apart_ang": 9.2, "vectors_ang": [[9.233, 0.0, 0.0], [-4.617, 7.996, 0.0], [0.0, 0.0, 10.077]]}, "structure": {"method": "r²SCAN in VASP 6.6.1 (our patched build), on a k-mesh of 3×3×3, through Γ, with our own optimiser. PBEsol first relaxed 12 starts with no symmetry in a cell of 72 atoms: the dopant on each of the 2 distinct sites, and on the best one or two, with its neighbours moved out or in, with a bond broken in either of two ways, and shaken. r²SCAN then relaxed the lowest few there, each with the symmetry that it nearly had, and the best once more with no symmetry and a bond stretched. A form with less symmetry is taken only if it's lower by about 0.03 eV. In r²SCAN, a dopant whose valence differs from the replaced atom's began with a moment, and unless one is given lost it, or was lower without it. A hybrid's own relaxation, which wasn't run, might trap a carrier that this leaves free.", "site": "C 2a, beside 4 Si (quasi-cubic)", "point_group": "1", "keeps_the_site's_symmetry": false, "dopant's_move_ang": 1.14, "bonds_ang": ["C 2.123", "C 2.297", "Si 2.299", "Si 2.306", "C 2.371", "Si 2.371", "Si 2.665", "Si 2.700", "Si 2.801"], "the_replaced_atom's_bonds_ang": ["Si 1.886", "Si 1.886", "Si 1.886", "Si 1.889"], "atoms_near_the_dopant_ang": ["Mg 0.000 0.000 0.000", "C 1.282 -1.679 0.215", "C -0.232 -0.589 -2.207", "Si -2.011 0.244 1.087", "Si -0.215 1.384 -1.832", "Si 2.028 -0.217 1.209", "C -1.772 -1.550 0.282", "Si 1.323 -1.590 -1.681", "Si -0.263 -2.526 0.917", "Si -0.301 2.688 0.728", "Si -1.796 -1.537 -1.630", "C 2.834 1.114 0.184", "C 1.296 0.148 2.854", "C 1.379 2.068 -2.389", "C -1.865 0.154 2.912", "Si 2.829 1.108 -1.666", "Si -0.271 1.052 3.374", "C -3.411 1.091 0.252", "C -1.849 2.041 -2.334", "C 2.845 -0.682 -2.270", "C -0.258 -2.484 2.800", "Si -3.329 1.100 -1.628", "C -0.254 2.794 2.700", "Si 2.878 -2.476 0.895", "C 1.274 3.700 0.229", "Si 1.294 -1.634 3.455", "C -3.323 -0.668 -2.264", "Si 2.804 2.833 0.864", "C -1.804 3.702 0.225"], "other_forms": [{"energy_over_it_eV": 0.03, "site": "C 2b, beside 4 Si (hexagonal)", "point_group": "1", "keeps_the_site's_symmetry": false, "dopant's_move_ang": 0.72, "bonds_ang": ["Si 2.233", "Si 2.367", "Si 2.438", "Si 2.440"], "moment_bohr_magnetons": 1.94}, {"energy_over_it_eV": 0.61, "site": "C 2a, beside 4 Si (quasi-cubic)", "point_group": "3m", "keeps_the_site's_symmetry": true, "dopant's_move_ang": 0.75, "bonds_ang": ["Si 2.282", "Si 2.363", "Si 2.363", "Si 2.363"], "moment_bohr_magnetons": 0.76}], "notes": ["Another site or form lies close, and the other methods might prefer it."]}, "lattice_strain": {"method": "r²SCAN in VASP 6.6.1 (our patched build): the doped cell's stress, less the undoped cell's and corrected for the plane waves' cutoff and the forces left on its atoms, over the host's stiffness. This is the strain that would free the cell, to first order, averaged over the dopant's orientations. It includes the free carriers' own effect. The bands below are at the undoped lattice, and the gap's further change is the undoped host's under this strain, in r²SCAN.", "known_error": "Against measured lattices, for 17 dopants in Si, Ge, diamond, GaAs, GaSb and two oxides, the median error in the strain over the dopants' density was 0.25 Å³, or 9%, with every sign right, which passed our check. In those oxides, Nb's in SrTiO₃ was 1% too large, and Sn's in In₂O₃ 37% too small. It has no layered host.", "mean_linear_strain_percent": 0.569, "by_axis_percent": {"across c": 0.447, "along c": 0.813}, "linear_strain_over_the_dopants'_density_ang3": 4.23, "gap's_further_change_eV": -0.031}, "bands": {"method": "Each method is a self-consistent run in VASP 6.6.1 (our patched build) on the structure above, with a Gaussian smearing of 0.08 eV and no spin–orbit coupling. Our own script unfolds its orbitals by projecting them on the host's Bloch states. A doped cell's band edge is where most of the weight of the host's edge state has gone, so the dopant's own states may lie in the gap beyond it. Where the dopant splits degenerate states, an edge or valley is the mean of those that fold onto one k-point of the cell. Changes are from the same cell with no dopant, and an edge's own shift is against the mean potential at the cores of the host's atoms beyond the dopant's neighbours. A share on an atom is that of the weight within all the atoms' spheres. Carriers count as free where over half of their orbital (or 35%, if that gives a whole number of them) lies on the host's few states nearest the edge, or nearly all on its nearest dozen, and the edge itself holds some. Two filled orbitals that share one such state evenly count as one. The plane waves reach 430 eV, with the PAW files C_GW, Mg_GW and Si_GW. The array folds host states near the valence edge onto each other, and the dopant's self-consistent potential mixes them. The scattering potential is the root-mean-square matrix element between those that first become nearly level, about 0.27 eV from the edge and 0.79 Å⁻¹ apart, times the cell's volume. Where a second band is nearly level at the same wavevector, the mean includes the element with it too, which may be zero by symmetry. In the Born approximation the rate of scattering between them goes as its square. It isn't a mobility, and says nothing of scattering between other states. It's left out where the dopant mixes them strongly with further levels. Levels are from the doped cell's valence edge, and their ranges are over the k-points that were run. The dopant's own are the states with over a quarter of their weight on it, within the energies that were looked at.", "known_error": "Which of a dopant's carriers are bound, and its own levels, weren't checked against measurements, and one dopant in a cell can't be a mixture of charge states. Mo on 6.25% of In₂O₃'s In sites has no free electrons here in HSE06, though measured Mo-doped films have 2 to 5×10²⁰ cm⁻³. In our tests on F in ZnO and Al in Si, a cutoff of 620 eV with finer grids moved the meta-GGAs' change of gap, Fermi level and mass by at most 1%. For Al in 54 atoms of Si, a finer k-mesh moved HSE06's by 3%, 1% and under 1%. The array's shape matters. For 147 dopants in two shapes of cell, scaled to one concentration, r²SCAN's change of gap differed by a median of 0.012 eV (28% of it), and for one in ten by over 0.04 eV, or more than its own size. ", "HSE06, a screened hybrid": {"k_mesh": "2×2×2, shifted off Γ", "spin": "It was run without spin.", "outcome": "It gives no free carriers.", "undoped_gap_eV": 3.137, "gap_change_eV": 0.301, "conduction_edge": {"shift_eV": 0.169, "weight_kept_percent": 64, "on_the_dopant_percent": 1.9, "split_between": [{"shift_eV": -1.278, "weight_percent": 13}, {"shift_eV": -0.078, "weight_percent": 15}, {"shift_eV": 0.02, "weight_percent": 41}, {"shift_eV": 0.43, "weight_percent": 23}]}, "valence_edge": {"shift_eV": -0.132, "weight_kept_percent": 87, "on_the_dopant_percent": 0.2}, "gap_between_the_cell's_filled_and_empty_bands_at_the_k_points_run_eV": 0.988, "valence_band_at_the_level_that_one_hole_for_each_dopant_would_reach": {"slope_over_the_undoped_band's": 0.93, "at_each_pair_of_k_points": [0.95, 0.92], "with_only_the_seven_nearest_put_down_to_the_array": 0.91, "with_the_array's_own_slowing": 0.8, "weight_kept_percent": 84, "on_the_dopant_percent": 0.2, "on_the_replaced_atom_when_undoped_percent": 1.9}, "scattering_potential_for_holes_eV_ang3": 89.0, "impurity_bands_in_the_gap": [{"range_at_its_few_k_points_eV": [1.47, 1.76], "on_the_dopant_percent": 5, "on_its_neighbours_percent": 42, "can_hold_electrons": 2}, {"range_at_its_few_k_points_eV": [1.93, 2.13], "on_the_dopant_percent": 3, "on_its_neighbours_percent": 35, "can_hold_electrons": 2}, {"range_at_its_few_k_points_eV": [3.12, 3.64], "on_the_dopant_percent": 5, "on_its_neighbours_percent": 34, "can_hold_electrons": 2}], "energies_looked_at_eV": [-1.1, 6.5], "notes": ["The cell's own gap is narrower than that between these edges, since other states lie between them.", "Its k-mesh is too coarse to give a wide band's mean level or filling, and may part one such band into several entries."]}, "r²SCAN, a meta-GGA": {"k_mesh": "6×6×6, shifted off Γ", "spin": "It was run without spin.", "outcome": "It gives no free carriers.", "undoped_gap_eV": 2.605, "gap_change_eV": 0.292, "conduction_edge": {"shift_eV": 0.164, "weight_kept_percent": 65, "on_the_dopant_percent": 1.7, "split_between": [{"shift_eV": -0.927, "weight_percent": 15}, {"shift_eV": -0.087, "weight_percent": 12}, {"shift_eV": 0.027, "weight_percent": 44}, {"shift_eV": 0.444, "weight_percent": 21}]}, "valence_edge": {"shift_eV": -0.129, "weight_kept_percent": 86, "on_the_dopant_percent": 0.2}, "gap_between_the_cell's_filled_and_empty_bands_at_the_k_points_run_eV": 0.574, "valence_band_at_the_level_that_one_hole_for_each_dopant_would_reach": {"slope_over_the_undoped_band's": 0.93, "at_each_pair_of_k_points": [0.96, 0.92], "with_only_the_seven_nearest_put_down_to_the_array": 0.91, "with_the_array's_own_slowing": 0.8, "weight_kept_percent": 84, "on_the_dopant_percent": 0.2, "on_the_replaced_atom_when_undoped_percent": 2.0}, "scattering_potential_for_holes_eV_ang3": 89.0, "impurity_bands_in_the_gap": [{"mean_eV": 1.48, "range_eV": [1.25, 1.64], "filled_percent": 100, "on_the_dopant_percent": 5, "on_its_neighbours_percent": 41, "can_hold_electrons": 2}, {"mean_eV": 1.84, "range_eV": [1.7, 1.99], "filled_percent": 100, "on_the_dopant_percent": 3, "on_its_neighbours_percent": 34, "can_hold_electrons": 2}, {"mean_eV": 2.81, "range_eV": [2.56, 3.09], "filled_percent": 0, "on_the_dopant_percent": 5, "on_its_neighbours_percent": 39, "can_hold_electrons": 2}], "energies_looked_at_eV": [-1.1, 5.7], "notes": ["The cell's own gap is narrower than that between these edges, since other states lie between them."]}, "TASK, a meta-GGA made for band gaps": {"k_mesh": "6×6×6, shifted off Γ", "spin": "It was run without spin.", "outcome": "It gives no free carriers.", "undoped_gap_eV": 2.955, "gap_change_eV": 0.282, "conduction_edge": {"shift_eV": 0.15, "weight_kept_percent": 69, "on_the_dopant_percent": 1.3, "split_between": [{"shift_eV": -1.117, "weight_percent": 15}, {"shift_eV": -0.109, "weight_percent": 9}, {"shift_eV": 0.036, "weight_percent": 51}, {"shift_eV": 0.481, "weight_percent": 18}]}, "valence_edge": {"shift_eV": -0.132, "weight_kept_percent": 87, "on_the_dopant_percent": 0.2, "split_between": [{"shift_eV": -0.15, "weight_percent": 42}, {"shift_eV": -0.109, "weight_percent": 43}]}, "gap_between_the_cell's_filled_and_empty_bands_at_the_k_points_run_eV": 0.739, "valence_band_at_the_level_that_one_hole_for_each_dopant_would_reach": {"slope_over_the_undoped_band's": 0.93, "at_each_pair_of_k_points": [0.95, 0.92], "with_only_the_seven_nearest_put_down_to_the_array": 0.91, "with_the_array's_own_slowing": 0.8, "weight_kept_percent": 84, "on_the_dopant_percent": 0.2, "on_the_replaced_atom_when_undoped_percent": 2.0}, "scattering_potential_for_holes_eV_ang3": 94.0, "impurity_bands_in_the_gap": [{"mean_eV": 1.6, "range_eV": [1.36, 1.78], "filled_percent": 100, "on_the_dopant_percent": 5, "on_its_neighbours_percent": 42, "can_hold_electrons": 2}, {"mean_eV": 1.99, "range_eV": [1.84, 2.14], "filled_percent": 100, "on_the_dopant_percent": 2, "on_its_neighbours_percent": 34, "can_hold_electrons": 2}, {"mean_eV": 3.15, "range_eV": [2.88, 3.44], "filled_percent": 0, "on_the_dopant_percent": 5, "on_its_neighbours_percent": 40, "can_hold_electrons": 2}], "energies_looked_at_eV": [-1.1, 6.3], "notes": ["The cell's own gap is narrower than that between these edges, since other states lie between them."]}, "LAK, a meta-GGA made for gaps and bonding": {"k_mesh": "6×6×6, shifted off Γ", "spin": "It was run without spin.", "outcome": "It gives no free carriers.", "undoped_gap_eV": 3.008, "gap_change_eV": 0.237, "conduction_edge": {"shift_eV": 0.11, "weight_kept_percent": 75, "on_the_dopant_percent": 1.2, "split_between": [{"shift_eV": -1.192, "weight_percent": 13}, {"shift_eV": 0.002, "weight_percent": 53}, {"shift_eV": 0.382, "weight_percent": 21}]}, "valence_edge": {"shift_eV": -0.127, "weight_kept_percent": 87, "on_the_dopant_percent": 0.2}, "gap_between_the_cell's_filled_and_empty_bands_at_the_k_points_run_eV": 0.713, "valence_band_at_the_level_that_one_hole_for_each_dopant_would_reach": {"slope_over_the_undoped_band's": 0.93, "at_each_pair_of_k_points": [0.95, 0.92], "with_only_the_seven_nearest_put_down_to_the_array": 0.91, "with_the_array's_own_slowing": 0.8, "weight_kept_percent": 84, "on_the_dopant_percent": 0.2, "on_the_replaced_atom_when_undoped_percent": 1.9}, "scattering_potential_for_holes_eV_ang3": 88.0, "impurity_bands_in_the_gap": [{"mean_eV": 1.56, "range_eV": [1.34, 1.74], "filled_percent": 100, "on_the_dopant_percent": 5, "on_its_neighbours_percent": 43, "can_hold_electrons": 2}, {"mean_eV": 1.96, "range_eV": [1.82, 2.1], "filled_percent": 100, "on_the_dopant_percent": 3, "on_its_neighbours_percent": 34, "can_hold_electrons": 2}, {"mean_eV": 3.07, "range_eV": [2.82, 3.35], "filled_percent": 0, "on_the_dopant_percent": 6, "on_its_neighbours_percent": 43, "can_hold_electrons": 2}], "energies_looked_at_eV": [-1.1, 6.1], "notes": ["The cell's own gap is narrower than that between these edges, since other states lie between them."]}, "agreement": "The methods agree on the number of free carriers. At the undoped lattice the gap widens in HSE06, r²SCAN, TASK and LAK."}, "run_times": ["PBEsol relaxation of a doped cell in VASP, 12 runs (72 atoms): 373 to 1,060 s each on 8 vCPUs (AMD EPYC, Intel Xeon).", "r²SCAN relaxation of a doped cell in VASP, 5 runs (72 atoms): 1,039 to 3,691 s each on 32 vCPUs (AMD EPYC, Intel Xeon).", "r²SCAN bands of the doped cell in VASP (72 atoms): 1,863 s on 32 vCPUs (AMD EPYC).", "r²SCAN stress of the doped cell in VASP (72 atoms): 2,737 s on 32 vCPUs (AMD EPYC).", "r²SCAN stress of the undoped cell in VASP (72 atoms): 927 s on 32 vCPUs (AMD EPYC).", "r²SCAN bands of the undoped cell in VASP (72 atoms): 351 s on 32 vCPUs (Intel Xeon).", "TASK bands of the doped cell in VASP (72 atoms): 1,670 s on 32 vCPUs (AMD EPYC).", "TASK bands of the undoped cell in VASP (72 atoms): 404 s on 32 vCPUs (AMD EPYC).", "LAK bands of the doped cell in VASP (72 atoms): 1,571 s on 32 vCPUs (AMD EPYC).", "LAK bands of the undoped cell in VASP (72 atoms): 518 s on 32 vCPUs (AMD EPYC).", "HSE06 bands of the doped cell in VASP (72 atoms): 2,151 s on 32 vCPUs (Intel Xeon).", "HSE06 bands of the undoped cell in VASP (72 atoms): 1,266 s on 32 vCPUs (AMD EPYC)."]}